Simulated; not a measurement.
{"formula": "La2CuPN", "space_group": "P2_1/m", "property": "electric field gradients and quadrupole couplings", "method": {"name": "r²SCAN", "program": "dft", "known_error": "In our tests on 74 crystals, 83 quadrupole couplings of various elements lay typically 10% from the measured ones, and within 25% four times in five, though small ones can be far off."}, "notes": ["The gradients are for atoms at rest. Vzz is the tensor's principal value of largest size. A coupling is the size of eQVzz/h, for the isotope's tabulated quadrupole moment Q (Stone, IAEA, INDC(NDS)-0833, 2021). A site's number counts its element's sites in the structure's order."], "caution": "Some of these results are doubtful; see the notes after them.", "structure": {"cell": {"a": 6.526, "b": 3.907, "c": 8.276, "beta": 108.16}, "sites": [["La", "2e", 0.198, 0.25, 0.3856], ["La", "2e", 0.2167, 0.25, 0.9631], ["Cu", "2e", 0.5238, 0.25, 0.7462], ["P", "2e", 0.6781, 0.25, 0.3003], ["N", "2e", 0.8383, 0.25, 0.828]], "relaxed_in": "r²SCAN", "starting_structure": "a calculated one from the Alexandria database"}, "values": {"sites": {"La1": {"Vzz_1e21_V_per_m2": 11.1, "asymmetry": 0.23, "isotope": "139La", "quadrupole_coupling_size_MHz": 55.4, "highest_NQR_line_MHz": 11.8}, "La2": {"Vzz_1e21_V_per_m2": -3.25, "asymmetry": 0.1, "isotope": "139La", "quadrupole_coupling_size_MHz": 16.2, "highest_NQR_line_MHz": 3.47}, "Cu": {"Vzz_1e21_V_per_m2": 10.7, "asymmetry": 0.28, "Vzz_axis": "along c", "isotope": "63Cu", "quadrupole_coupling_size_MHz": 57.0, "highest_NQR_line_MHz": 28.9}, "P": {"Vzz_1e21_V_per_m2": -1.97, "asymmetry": 0.2}, "N": {"Vzz_1e21_V_per_m2": 1.33, "asymmetry": 0.48, "isotope": "14N", "quadrupole_coupling_size_MHz": 0.657, "highest_NQR_line_MHz": 0.573}}}, "ground_state": {"method": "r²SCAN", "program": "dft", "energy_above_hull_meV_per_atom": 97, "magnetic_order": "none"}, "notes_on_the_results": {"notes": ["By Löwdin's projections, Cu's d orbitals hold 9.64 electrons, and dxy + dx²−y² − (dxz + dyz)/2 − dz² is −0.03, with z along the axis of Vzz. These counts move charge from anions to cations, so they compare only between sites with like neighbours, and to about 0.03 electron. A positive imbalance makes Vzz more positive, but uneven p orbitals, which aren't counted, often outweigh it.", "At La1, La2, P and N, a coarser mesh of k-points may change the gradient by up to a quarter, or by 0.04 × 10²¹ V/m² where it is small."]}, "run_times": {"this_property": ["r²SCAN single point with electric field gradients, 2 runs (10 atoms): 19 s (968 k-points) and 36 s (1,960 k-points) on 16 vCPUs (AMD EPYC).", "r²SCAN single point (10 atoms, 432 k-points): 21 s on 16 vCPUs (AMD EPYC).", "Together these used 20 vCPU-minutes."]}}